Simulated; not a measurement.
{"material": "Sn(100) on Ta₂Si(112) (CuAl₂ structure)", "family": "metal films on silicides and a germanide", "design": {"metal": "Sn(100)", "substrate": "Ta2Si(112)"}, "interface": "Sn(100) on Ta₂Si(112) (CuAl₂ structure)", "metal_structure": "β-tin", "model": "A clean film on a clean face, at 0 K. It is strained to a common cell with at least six of its atoms to a layer, and never to a smaller one or a multiple of that, even where the two lattices match, so it usually meets the face at many different sites. The work of adhesion is the work to part them, or twice the metal's surface energy if that is less. The contact angle follows from it by the Young–Dupré equation.", "method": "r²SCAN+rVV10 with PAW at 450 eV, in the DFT code. The learned potential PET-MAD searched for the face's reconstruction and the film's placing, and DFT relaxed the lowest that it found, with the ceramic's lower half held and the film's outer layers rigid. There is no dipole correction. Each material's crystal and surface energy, and an insulator's band edges, were calculated once beforehand, and aren't among this design's timed runs.", "check_against_measurements": {"summary": "No measurement of wetting was found for these crystals, so the values are unchecked. On insulating oxides and halides, the same method's changes were 0.73 J/m² off, against 0.84 for predicting none.", "properties": {}}, "caution": "Some of these results are doubtful; see the notes after them.", "work_of_adhesion_J_per_m2": 1.19, "work_to_part_J_per_m2": 2.37, "work_to_part_before_sides_relax_J_per_m2": 3.02, "work_to_part_by_PET_MAD_J_per_m2": 2.16, "given_back_as_sides_relax_J_per_m2": {"film": 0.34, "ceramic": 0.31}, "contact_angle_degrees": 0, "metal_surface_energy_J_per_m2": 0.59, "ceramic_surface_energy_mean_of_both_faces_J_per_m2": 2.95, "first_layer_above_highest_ceramic_atom_angstrom": 1.75, "first_layer_to_nearest_ceramic_atom": {"Sn–Ta": {"least_angstrom": 2.83, "mean_angstrom": 2.96, "film_atoms": 14, "film_atoms_near_the_least": 13, "near_means_within_angstrom": 0.35}, "Sn–Si": {"least_angstrom": 2.67, "mean_angstrom": 3.17, "film_atoms": 14, "film_atoms_near_the_least": 7, "near_means_within_angstrom": 0.35}}, "in_the_top_angstrom_of_a_cell_of_the_bare_face": "4 Ta and 2 Si", "area_angstrom2": 131.3, "film_principal_strains": [0.0428, -0.0286], "angle_as_laid_between_film_shortest_in_plane_bond_and_face_shortest_repeat_degrees": 24.8, "k_mesh": [3, 2, 1], "crystals": ["Ta₂Si is indexed in I4/mcm, with a = 6.153 Å, c = 5.041 Å, as DFT relaxed it. It started from the Materials Project's entry mp-2783, which PET-MAD relaxed first."], "structure_relaxed_by_PET_MAD": {"cell_angstrom": [[-8.702, 0.0, 0.0], [0.0, -15.084, 0.0], [0.0, 0.0, 29.37]], "elements": ["Ta", "Ta", "Ta", "Ta", "Ta", "Ta", "Ta", "Ta", "Ta", "Si", "Si", "Si", "Si", "Si", "Si", "Ta", "Ta", "Ta", "Ta", "Ta", "Ta", "Si", "Si", "Si", "Ta", "Ta", "Ta", "Ta", "Ta", "Ta", "Si", "Si", "Si", "Ta", "Ta", "Ta", "Ta", "Ta", "Ta", "Ta", "Ta", "Ta", "Si", "Si", "Si", "Si", "Si", "Si", "Ta", "Ta", "Ta", "Ta", "Ta", "Ta", "Ta", "Ta", "Ta", "Si", "Si", "Si", "Ta", "Ta", "Ta", "Ta", "Ta", "Ta", "Si", "Si", "Si", "Ta", "Ta", "Ta", "Sn", "Sn", "Sn", "Sn", "Sn", "Sn", "Sn", "Sn", "Sn", "Sn", "Sn", "Sn", "Sn", "Sn", "Sn", "Sn", "Sn", "Sn", "Sn", "Sn", "Sn", "Sn", "Sn", "Sn", "Sn", "Sn", "Sn", "Sn", "Sn", "Sn", "Sn", "Sn", "Sn", "Sn", "Sn", "Sn", "Sn", "Sn", "Sn", "Sn", "Sn", "Sn", "Sn", "Sn", "Sn", "Sn", "Sn", "Sn", "Sn", "Sn", "Sn", "Sn", "Sn", "Sn", "Sn", "Sn"], "positions_angstrom": [[-6.525, -9.449, 5.5], [-6.525, -4.421, 5.5], [-6.525, -14.477, 5.5], [-0.762, -5.545, 5.949], [-0.762, -0.516, 5.949], [-0.762, -10.573, 5.949], [-3.586, -5.543, 5.953], [-3.586, -0.515, 5.953], [-3.586, -10.571, 5.953], [-4.317, -8.101, 5.599], [-4.317, -3.073, 5.599], [-4.317, -13.13, 5.599], [-0.033, -8.103, 5.601], [-0.033, -3.074, 5.601], [-0.033, -13.131, 5.601], [-6.526, -6.91, 6.502], [-6.526, -1.881, 6.502], [-6.526, -11.938, 6.502], [-2.176, -8.184, 7.152], [-2.176, -3.156, 7.152], [-2.176, -13.212, 7.152], [-0.003, -6.916, 7.974], [-0.003, -1.888, 7.974], [-0.003, -11.944, 7.974], [-5.096, -9.398, 7.954], [-5.096, -4.37, 7.954], [-5.096, -14.426, 7.954], [-7.957, -9.398, 7.955], [-7.957, -4.37, 7.955], [-7.957, -14.426, 7.955], [-4.348, -6.916, 7.974], [-4.348, -1.888, 7.974], [-4.348, -11.945, 7.974], [-2.175, -5.614, 8.684], [-2.175, -0.586, 8.684], [-2.175, -10.642, 8.684], [-6.525, -6.988, 9.456], [-6.523, -1.963, 9.453], [-6.526, -12.012, 9.459], [-0.794, -8.197, 10.126], [-0.776, -3.166, 10.138], [-0.781, -13.234, 10.115], [-4.373, -5.66, 10.152], [-4.372, -0.638, 10.131], [-4.378, -10.699, 10.158], [-8.688, -5.664, 10.152], [-8.681, -0.655, 10.143], [-8.675, -10.7, 10.16], [-3.578, -8.197, 10.139], [-3.551, -3.16, 10.106], [-3.553, -13.207, 10.098], [-6.507, -9.388, 10.946], [-6.555, -4.356, 10.943], [-6.538, -14.413, 10.891], [-2.174, -5.718, 11.556], [-2.183, -0.778, 11.544], [-2.178, -10.78, 11.537], [-8.713, -9.504, 12.339], [-8.75, -4.461, 12.431], [-8.783, -14.587, 12.325], [-5.072, -6.987, 12.312], [-5.04, -1.894, 12.334], [-5.196, -12.023, 12.333], [-7.954, -6.995, 12.291], [-7.887, -1.971, 12.319], [-8.054, -12.07, 12.375], [-4.297, -9.53, 12.404], [-4.362, -4.382, 12.32], [-4.294, -14.478, 12.249], [-2.143, -8.169, 12.926], [-2.174, -3.147, 13.033], [-2.176, -13.204, 12.88], [-15.518, -11.437, 14.909], [-9.146, -13.683, 15.119], [-11.874, -15.756, 14.475], [-6.562, -20.474, 14.263], [-14.868, -17.7, 14.837], [-9.094, -22.245, 15.07], [-12.502, -8.473, 15.234], [-10.168, -10.708, 14.45], [-12.676, -12.564, 15.004], [-15.136, -14.602, 13.954], [-9.876, -19.46, 16.054], [-9.066, -16.829, 14.973], [-11.91, -20.781, 14.344], [-15.261, -23.779, 14.198], [-8.11, -8.228, 17.764], [-10.397, -10.381, 17.898], [-12.888, -12.69, 17.909], [-9.108, -16.597, 17.958], [-15.4, -14.612, 18.054], [-11.993, -19.254, 18.084], [-14.269, -21.327, 17.946], [-15.634, -11.13, 17.876], [-9.424, -13.222, 18.018], [-11.895, -15.54, 17.957], [-7.845, -19.415, 18.264], [-14.335, -17.421, 17.701], [-10.875, -22.118, 18.06], [-13.203, -9.12, 18.013], [-16.228, -11.641, 20.937], [-10.012, -13.796, 20.937], [-12.498, -15.951, 20.937], [-8.769, -20.26, 20.937], [-14.984, -18.106, 20.937], [-11.255, -22.415, 20.937], [-13.741, -9.486, 20.937], [-10.012, -10.025, 20.937], [-12.498, -12.18, 20.937], [-14.984, -14.334, 20.937], [-11.255, -18.644, 20.937], [-8.769, -16.489, 20.937], [-13.741, -20.799, 20.937], [-16.228, -22.954, 20.937], [-8.147, -8.408, 23.87], [-10.634, -10.563, 23.87], [-13.12, -12.718, 23.87], [-9.39, -17.028, 23.87], [-15.606, -14.873, 23.87], [-11.877, -19.183, 23.87], [-14.363, -21.338, 23.87], [-15.606, -11.102, 23.87], [-9.39, -13.257, 23.87], [-11.877, -15.412, 23.87], [-8.147, -19.722, 23.87], [-14.363, -17.567, 23.87], [-10.634, -21.877, 23.87], [-13.12, -8.947, 23.87]]}, "structure_relaxed_by_DFT": {"cell_angstrom": [[-8.702, 0.0, 0.0], [0.0, -15.084, 0.0], [0.0, 0.0, 29.37]], "elements": ["Ta", "Ta", "Ta", "Ta", "Ta", "Ta", "Ta", "Ta", "Ta", "Si", "Si", "Si", "Si", "Si", "Si", "Ta", "Ta", "Ta", "Ta", "Ta", "Ta", "Si", "Si", "Si", "Ta", "Ta", "Ta", "Ta", "Ta", "Ta", "Si", "Si", "Si", "Ta", "Ta", "Ta", "Ta", "Ta", "Ta", "Ta", "Ta", "Ta", "Si", "Si", "Si", "Si", "Si", "Si", "Ta", "Ta", "Ta", "Ta", "Ta", "Ta", "Ta", "Ta", "Ta", "Si", "Si", "Si", "Ta", "Ta", "Ta", "Ta", "Ta", "Ta", "Si", "Si", "Si", "Ta", "Ta", "Ta", "Sn", "Sn", "Sn", "Sn", "Sn", "Sn", "Sn", "Sn", "Sn", "Sn", "Sn", "Sn", "Sn", "Sn", "Sn", "Sn", "Sn", "Sn", "Sn", "Sn", "Sn", "Sn", "Sn", "Sn", "Sn", "Sn", "Sn", "Sn", "Sn", "Sn", "Sn", "Sn", "Sn", "Sn", "Sn", "Sn", "Sn", "Sn", "Sn", "Sn", "Sn", "Sn", "Sn", "Sn", "Sn", "Sn", "Sn", "Sn", "Sn", "Sn", "Sn", "Sn", "Sn", "Sn", "Sn", "Sn"], "positions_angstrom": [[-6.525, -9.449, 5.5], [-6.525, -4.421, 5.5], [-6.525, -14.477, 5.5], [-0.762, -5.545, 5.949], [-0.762, -0.516, 5.949], [-0.762, -10.573, 5.949], [-3.586, -5.543, 5.953], [-3.586, -0.515, 5.953], [-3.586, -10.571, 5.953], [-4.317, -8.101, 5.599], [-4.317, -3.073, 5.599], [-4.317, -13.13, 5.599], [-0.033, -8.103, 5.601], [-0.033, -3.074, 5.601], [-0.033, -13.131, 5.601], [-6.526, -6.91, 6.502], [-6.526, -1.881, 6.502], [-6.526, -11.938, 6.502], [-2.176, -8.184, 7.152], [-2.176, -3.156, 7.152], [-2.176, -13.212, 7.152], [-0.003, -6.916, 7.974], [-0.003, -1.888, 7.974], [-0.003, -11.944, 7.974], [-5.096, -9.398, 7.954], [-5.096, -4.37, 7.954], [-5.096, -14.426, 7.954], [-7.957, -9.398, 7.955], [-7.957, -4.37, 7.955], [-7.957, -14.426, 7.955], [-4.348, -6.916, 7.974], [-4.348, -1.888, 7.974], [-4.348, -11.945, 7.974], [-2.175, -5.614, 8.684], [-2.175, -0.586, 8.684], [-2.175, -10.642, 8.684], [-6.52, -6.945, 9.478], [-6.52, -1.93, 9.467], [-6.528, -11.977, 9.471], [-0.759, -8.171, 10.143], [-0.751, -3.148, 10.141], [-0.749, -13.217, 10.134], [-4.355, -5.621, 10.154], [-4.366, -0.608, 10.146], [-4.374, -10.671, 10.162], [-8.681, -5.638, 10.179], [-8.686, -0.63, 10.153], [-8.686, -10.667, 10.152], [-3.594, -8.177, 10.149], [-3.568, -3.131, 10.12], [-3.583, -13.184, 10.114], [-6.515, -9.397, 10.943], [-6.536, -4.35, 10.949], [-6.545, -14.416, 10.918], [-2.166, -5.651, 11.554], [-2.176, -0.708, 11.557], [-2.18, -10.729, 11.532], [-8.714, -9.463, 12.333], [-8.731, -4.402, 12.463], [-8.775, -14.535, 12.359], [-5.075, -6.906, 12.281], [-5.006, -1.856, 12.349], [-5.158, -11.952, 12.348], [-7.998, -6.928, 12.361], [-7.91, -1.91, 12.318], [-8.043, -11.989, 12.328], [-4.287, -9.472, 12.393], [-4.356, -4.34, 12.34], [-4.288, -14.428, 12.269], [-2.127, -8.128, 12.93], [-2.178, -3.094, 13.036], [-2.17, -13.155, 12.917], [-15.578, -11.488, 14.899], [-9.115, -13.708, 15.114], [-11.883, -15.743, 14.51], [-6.461, -20.744, 14.613], [-14.944, -17.909, 14.75], [-9.113, -22.319, 15.133], [-12.497, -8.665, 15.176], [-10.076, -10.663, 14.465], [-12.682, -12.512, 14.999], [-15.08, -14.676, 14.025], [-9.993, -19.433, 15.942], [-9.024, -16.814, 14.955], [-11.947, -20.831, 14.318], [-15.223, -23.841, 14.089], [-8.179, -8.326, 17.769], [-10.441, -10.43, 17.748], [-12.969, -12.814, 17.85], [-9.16, -16.672, 17.88], [-15.456, -14.66, 17.919], [-12.086, -19.368, 17.996], [-14.4, -21.369, 17.533], [-15.612, -11.14, 17.823], [-9.468, -13.239, 17.956], [-11.912, -15.577, 17.714], [-7.901, -19.462, 18.14], [-14.345, -17.463, 17.581], [-10.894, -22.157, 17.946], [-13.237, -9.086, 17.936], [-16.245, -11.655, 20.829], [-10.03, -13.81, 20.829], [-12.516, -15.965, 20.829], [-8.786, -20.275, 20.829], [-15.002, -18.12, 20.829], [-11.273, -22.43, 20.829], [-13.759, -9.5, 20.829], [-10.03, -10.039, 20.829], [-12.516, -12.194, 20.829], [-15.002, -14.349, 20.829], [-11.273, -18.659, 20.829], [-8.786, -16.504, 20.829], [-13.759, -20.814, 20.829], [-16.245, -22.969, 20.829], [-8.165, -8.423, 23.762], [-10.651, -10.578, 23.762], [-13.137, -12.733, 23.762], [-9.408, -17.043, 23.762], [-15.624, -14.888, 23.762], [-11.894, -19.198, 23.762], [-14.38, -21.352, 23.762], [-15.624, -11.117, 23.762], [-9.408, -13.272, 23.762], [-11.894, -15.426, 23.762], [-8.165, -19.736, 23.762], [-14.38, -17.581, 23.762], [-10.651, -21.891, 23.762], [-13.137, -8.962, 23.762]]}, "work_of_adhesion_is_capped": "The calculated work to part is larger than the metal's own work of cohesion, so the work of adhesion is the latter. The work to part is the interface's, and a margin of under about 0.1 J/m² doesn't settle which would break first.", "notes_on_the_results": {"warnings": ["The first layer's atoms have moved sideways against one another by 0.9 Å in rms, so that layer has turned or rearranged under the rest of the film, and the results are for that structure. In PET-MAD this placing takes 2.16 J/m² to part, against a median of 2.14 for all 16.", "The first layer has been pulled out of shape. For 2 of its 14 Sn, the nearest atom of the film's other layers is 3.96 to 4.06 Å away, against 3.05 Å as it was laid. Parting the film just behind that layer wasn't calculated.", "The ceramic's top, from which the height is taken, is at its highest Ta, and 0.41 Å above the bare face's. Of the atoms in its outer 1 Å, 8 of 9 Ta have risen by 0.13 to 0.41 Å and 5 of 6 Si have sunk by 0.14 to 0.26 Å. The rest have kept their heights within 0.1 Å."]}, "run_times": ["search of a film's placings with PET-MAD (128 atoms): 97 s on 16 vCPUs (AMD EPYC).", "r²SCAN+rVV10 relaxation of a slab, 6 runs (56 to 128 atoms): 58 to 1,002 s each on 16 vCPUs (AMD EPYC, Intel Xeon)."]}